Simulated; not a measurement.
{"formula": "Nb5VIr2", "space_group": "P-4m2", "property": "optical response and colour of a metal", "method": {"name": "r²SCAN", "program": "dft", "known_error": "In our tests on 21 metals, its reflectance near 633 nm missed the measured one by 4 percentage points in the median, but by 19 to 28 in copper, TiN and AuAl₂, and in an earlier test by 38 in VN."}, "notes": ["The spectrum is that of independent particles, without local fields or spin–orbit coupling. The free electrons' damping isn't calculated, but taken as 0.1 eV. The transitions between bands are smeared by 0.1 eV, and their lifetimes, which would smooth peaks and dips, are left out.", "A reflectance is a flat surface's at normal incidence, and the colour is that of its mirror reflection in daylight. They and ε are means over polarisations. The film is free-standing and has that mean ε, and the sunlight is AM1.5G. The sphere is far smaller than the wavelength, and a value for a range is a mean over photon energy.", "The lowest plasmon is taken as the first energy at which ε₁ rises through zero with an ε₂ under 2, or under 5 if that zero is sharp. The strongest peak of energy loss can lie far higher. Over 8 eV ε₁ often grazes zero, so the plasmon can be many eV wide, and another zero could have counted. Its energy hasn't been tested against measurement."], "structure": {"cell": {"a": 5.105, "c": 5.066}, "sites": [["Nb", "1a", 0, 0, 0], ["Nb", "4k", 0.2488, 0.5, 0.2531], ["V", "1d", 0, 0, 0.5], ["Ir", "2g", 0, 0.5, 0.7483]], "relaxed_in": "r²SCAN", "starting_structure": "a calculated one from the Open Quantum Materials Database"}, "values": {"unscreened_plasma_energy_of_free_electrons_eV": 4.0, "least_unscreened_plasma_energy_over_polarisations_eV": 3.88, "polarisation_of_plasmon_and_onset": "none, as they are those of the mean ε", "lowest_plasmon_eV": 16.29, "interband_onset_eV": null, "reflectance_percent": {"450 nm": 62, "550 nm": 66, "633 nm": 65, "650 nm": 65}, "permittivity_at_633_nm": {"ε1": -3.0, "ε2": 40}, "interband_ε2": {"0.5 eV": 80, "0.75 eV": 80, "1 eV": 63, "1.25 eV": 45, "1.5 eV": 46, "2 eV": 39, "3 eV": 20, "5 eV": 14}, "plasmonic_quality_−ε1/ε2_at_633_nm": 0.08, "colour_CIELAB": {"L*": 85, "a*": -1, "b*": 2, "C*": 3}, "sunlight_absorbed_by_an_opaque_piece_percent": 34, "daylight_through_a_10_nm_film_percent": 11, "width_of_hyperbolic_range_eV": 0.0, "absorption_of_a_small_sphere_in_water_um2_per_um3": {"400 to 700 nm": 9.6, "700 to 1350 nm": 2.9}, "mean_interband_ε2_from_800_to_2500_nm": 63}, "ground_state": {"method": "r²SCAN", "program": "dft", "energy_above_hull_meV_per_atom": 33, "magnetic_order": "none"}, "notes_on_the_results": {"notes": ["The free electrons' plasma energy is 4.00 eV (4.1 across c and 3.9 along c). The mean ε₁ first rises through zero at 0.50 eV, but with an ε₂ of 92 that is too damped to count as a plasmon. The lowest zero that is sharp, or has little loss, is the plasmon at 16.29 eV.", "The mean ε₂ of the transitions between bands is already over 1 at 0.3 eV, the lowest energy that is looked at, so no onset is given. A clear window, in which it stays under 1 just above the plasmon, is looked for only where the plasmon lies under 5 eV.", "The absorption of a small sphere of it in water has no strong, clear peak between 0.5 and 5 eV, but rises to 39 μm² per μm³ by 5 eV. The sphere's plasmon needs ε₁ near −3.5 and a small ε₂."]}, "run_times": {"this_property": ["r²SCAN single point with independent-particle optics (8 atoms, 432 k-points, 138 bands, k·p interpolation between the k-points): 2.2 min on 4 vCPUs (Intel Xeon)."]}}